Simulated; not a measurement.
{"formula": "CeErTe3", "space_group": "Cmcm", "property": "refractive index and optical absorption", "method": {"name": "r²SCAN+rVV10 by independent particles, moved to HSE06's gap, without excitons, local fields, phonons or spin–orbit coupling", "program": "our DFT code", "known_error": "We have no test on magnets or with 4f electrons held in the core, and in our tests on 54 other crystals with direct gaps over 1.2 eV, it missed the refractive index measured below the gap by 3% on average."}, "notes": ["Spin–orbit coupling, which is left out, splits a partly filled f shell, and may change the gap and this spectrum markedly.", "Spin–orbit coupling, which is left out, may lower the onsets.", "The onsets share the error of HSE06's gap. We have no test on such magnets, and in our tests on 44 magnetic insulators of 3d metals HSE06 missed the measured gap by 0.7 eV on average.", "Coordinates of k are in the reciprocal axes of the conventional cell.", "The remaining notes are on the crystal's structure and ground state.", "Er is calculated as trivalent, with its 4f electrons held in the core, so their moment and levels are left out. Its PAW file is pslibrary's, regenerated with an added f projector that was set by agreement with VASP.", "r²SCAN leaves the 4f electron of trivalent Ce at the Fermi level, which can make an insulator a metal. A partly filled 4f shell has several states in r²SCAN, and a calculation can end in one that is up to 0.1 eV per atom above the lowest.", "Beside the open 4f shell of trivalent Ce, Eu or Yb, the gap in r²SCAN+rVV10 usually opens at the 4f levels, and was 4 to 8 times too narrow in our tests on five oxides.", "r²SCAN+rVV10 can choose the wrong magnetic order, or give one to a crystal that really has none."], "caution": "Some of these results are doubtful; see the notes after them.", "structure": {"cell": {"a": 4.309, "b": 14.09, "c": 10.753}, "sites": [["Ce", "4c", 0, 0.2498, 0.25], ["Er", "4a", 0, 0, 0], ["Te", "4c", 0, 0.9135, 0.25], ["Te", "8f", 0, 0.3556, 0.5626]], "relaxed_in": "r²SCAN+rVV10", "starting_structure": "a calculated one from the Open Quantum Materials Database"}, "values": {"refractive_index_at_long_wavelengths": 3.03, "electronic_permittivity": 9.18, "refractive_index_at_589_nm": 3.46, "refractive_index_at_589_nm_by_polarisation": {"along a": 3.43, "along b": 3.5, "along c": 3.46}, "birefringence_at_long_wavelengths": 0.15, "birefringence_at_589_nm": 0.097, "abbe_number": null, "onset_of_direct_absorption_at_1_per_μm_eV": 1.21, "onset_above_band_gap_eV": 0.73, "onset_of_direct_absorption_at_10_per_μm_eV": 2.24, "direct_absorption_at_589_nm_per_μm": 6.9, "efficiency_of_an_ideal_solar_cell_0.5_μm_thick_by_direct_absorption_percent": 7.6}, "ground_state": {"method": "r²SCAN+rVV10", "program": "our DFT code", "energy_above_hull_meV_per_atom": 7, "magnetic_order_without_the_4f_moments_of_Er": "antiferromagnetic", "kind_of_order_is_decided_in_this_method": false}, "notes_on_the_results": {"notes": ["Every transition is moved up by 0.61 eV, which makes the least direct gap 1.11 eV, as in HSE06. The band gap in HSE06 is 0.48 eV, and without phonons nothing is absorbed between the two.", "The transition across r²SCAN+rVV10's least direct gap, at the zone-boundary point k = (0, 1, 0), is weak: its Kane energy 2|p|²/m is 0.10 eV, as a mean over polarisations (0.26 along a, 0.03 along b and 0.00 along c). The first transition at that point whose mean Kane energy is 1 eV or more lies 1.56 eV higher.", "Some polarisation reaches 1 per μm at 1.12 eV, and at 1.49 eV all of them do, a spread of 0.37 eV. By axis, it is first reached at 1.13 eV along a, 1.49 eV along b and 1.43 eV along c.", "Up to 8 eV, the mean ε₂, smoothed by 0.1 eV, has peaks of 1.5 at 1.5 eV and 12 at 4.2 eV.", "Light of 589 nm lies above the direct gap, so the index there is the real part of a complex one, which we haven't tested and which can change fast with the wavelength. The mean index doesn't rise from 656 nm to 486, where it is 3.41 and 3.41, so it has no Abbe number.", "Sunlight (AM1.5G) offers 66.8 mA/cm² above the band gap of 0.48 eV, of which a film 500 nm thick on a mirror, with no reflection at its front, absorbs 39.3 by direct transitions. With only the radiative loss of a perfect absorber with that gap, a film's efficiency would be 7.6%. With so indirect a gap a real film also absorbs with a phonon's help, as silicon does, and could be far more efficient. That is as uncertain as the absorption near the edge.", "The shift exceeds the gap that it corrects, so the strength of the absorption near the edge is uncertain. Where that absorption is strong, the index is uncertain too, even at long wavelengths. In a magnet one shift for all transitions is crude, and those within an ion's own shell, which colour many such crystals, are missing. Its magnetic order, with its orbitals, has less symmetry than the given structure, and so adds to any difference between polarisations. Domains, or warmth, would average that part out. If p, d or f levels of Te form a band edge, spin–orbit coupling mixes them, which can brighten a weak or forbidden transition, though not one that parity forbids, and can shrink the spread between polarisations. The 4f electrons of Er are held in the core, so every transition from or to them is missing, and the real crystal can absorb light below these onsets. r²SCAN+rVV10 misplaces the f levels of Ce, so the transitions from or to them are unreliable.", "The order of its spins splits polarisations that the given structure makes alike, so the spread of the onsets is unsure, and the birefringence may owe something to that order.", "The remaining notes are on the crystal's structure and ground state.", "The magnetic order is undecided, since the lowest states are too close to rank with confidence.", "The gap depends on the order: in r²SCAN+rVV10 and on the same k-points, another state, with a net moment of 1.0 μB per formula unit, has a gap that is 0.07 eV narrower.", "A distortion to a lower symmetry shifts atoms by up to 0.02 Å, which is averaged out in the structure that is given."]}, "run_times": {"this_property": ["Our DFT code, HSE06 single point with band energies, 2 runs (10 atoms, 24 k-points, bands at 4 k-points, spin-polarised): 11 to 31 min each on 16 vCPUs (Intel Xeon).", "Our DFT code, PBEsol+U single point, 3 runs (10 atoms, 8 k-points, spin-polarised): 11 to 75 s each on 4 vCPUs (AMD EPYC), summing to 1.7 min.", "Our DFT code, PBEsol+U search for the lowest filling of the orbitals (10 atoms, 8 k-points, spin-polarised, light settings): 20 s on 4 vCPUs (AMD EPYC).", "Our DFT code, r²SCAN+rVV10 single point with independent-particle optics, 2 runs (10 atoms, 128 k-points, spin-polarised): 3.1 min (1 k-point for the optics, 48 empty bands) and 54 min (91 empty bands, k·p interpolation between the k-points) on 16 vCPUs (Intel Xeon).", "Together these used 27 vCPU-hours."]}}